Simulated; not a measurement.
{"formula": "La2Ni5Pt5", "space_group": "Pmmm", "property": "relaxed structure and formation energy", "method": {"name": "r²SCAN", "program": "our DFT code", "known_error": "On magnetic metals in our tests, it missed measured formation enthalpies by 0.08 eV per atom and volumes by 2% on average. Its competing phases and elements may have used any of our builds. Put on one zero, their energies agreed within 0.13 meV per atom in nine of ten, but about one magnetic run in fifty ended in another state."}, "notes": ["A learned potential took the relaxation's first steps, and DFT finished it. No distortion of lower symmetry was looked for, except any that an order of spins or orbitals brings, so the crystal may be unstable against one.", "The values with spin–orbit coupling rest on a further run, with no atom moved and the spins started along c. All the others leave it out. In our tests on six compounds, our DFT code and VASP differed by 0.01 eV per atom on average in the coupling's effect on the formation energy.", "The hull is built from a list of measured and predicted phases of these elements, in the same method. Most of those were relaxed by a learned potential and then loosely by DFT, which in a few left the potential's cell as it was.", "In our tests the cohesive energies of 22 transition metals missed by 0.4 eV per atom on average, and a compound carries its elements' errors in proportion.", "The states at the Fermi level are averaged over about 0.1 eV.", "A label such as La1 counts that element's sites, in the structure's order.", "The formation energy is relative to double hcp La, ferromagnetic fcc Ni and fcc Pt.", "r²SCAN can give a metal moments that are too large, or that the real one lacks, and can choose the wrong order."], "values": {"formation_energy_eV_per_atom": -0.585, "energy_above_hull_meV_per_atom": 73, "cohesive_energy_eV_per_atom": 5.55, "band_gap_eV": 0.0, "states_at_fermi_level_per_eV_per_atom": 0.66, "unenhanced_sommerfeld_coefficient_mJ_per_K2_per_mol_of_atoms": 1.55, "density_g_per_cm3": 12.9, "volume_Å3_per_atom": 16.59, "magnetic_order": "ferromagnetic", "kind_of_order_is_decided_in_this_method": true, "net_moment_μB_per_formula_unit": 3.35, "formation_energy_with_spin_orbit_eV_per_atom": -0.568, "band_gap_with_spin_orbit_eV": 0.0, "states_at_fermi_level_with_spin_orbit_per_eV_per_atom": 0.69, "dimensions_of_bonding": 3, "is_polar": false, "nearest_neighbours_Å": {"Ni–Ni": 2.55, "Ni–Pt": 2.56, "Pt–Pt": 2.69, "La–Pt": 2.94}, "neighbours": {"La1": "10 Pt (4 at 3.06, 2 at 3.08 and 4 at 3.32 Å) and 8 Ni at 3.42 Å", "La2": "6 Pt (2 at 2.94 and 4 at 2.99 Å) and 12 Ni (4 at 3.32 and 8 at 3.33 Å)", "Ni1": "4 Ni at 2.58 Å, 4 Pt at 2.60 Å and 4 La at 3.32 Å [icosahedron]", "Ni2": "3 Ni (1 at 2.55 and 2 at 2.58 Å), 5 Pt (2 at 2.56, 2 at 2.57 and 1 at 2.70 Å) and 4 La (2 at 3.33 and 2 at 3.42 Å) [icosahedron]", "Pt1": "4 Pt at 2.69 Å, 4 Ni at 2.70 Å and 4 La at 3.32 Å [distorted icosahedron]", "Pt2": "6 Ni (4 at 2.56 and 2 at 2.60 Å), 3 Pt (2 at 2.93 and 1 at 3.07 Å) and 3 La (2 at 2.99 and 1 at 3.08 Å)", "Pt3": "4 Ni at 2.57 Å, 4 Pt (2 at 2.69 and 2 at 2.93 Å) and 3 La (1 at 2.94 and 2 at 3.06 Å)"}, "lowest_mixture_of_other_formulas": [{"formula": "LaNi3Pt2", "space_group": "Cmmm", "share_of_atoms": 0.5, "formation_energy_eV_per_atom": -0.605, "structure_is_by_analogy": true}, {"formula": "LaNi2Pt3", "space_group": "P6/mmm", "share_of_atoms": 0.5, "formation_energy_eV_per_atom": -0.709, "structure_is_from": "OQMD"}], "energy_above_that_mixture_meV_per_atom": 73}, "structure": {"cell": {"a": 4.204, "b": 5.133, "c": 9.225}, "sites": [["La", "1a", 0, 0, 0], ["La", "1g", 0, 0.5, 0.5], ["Ni", "1d", 0.5, 0, 0.5], ["Ni", "4v", 0.5, 0.2486, 0.2575], ["Pt", "1f", 0.5, 0.5, 0], ["Pt", "2q", 0, 0, 0.3339], ["Pt", "2r", 0, 0.5, 0.1811]], "relaxed_in": "r²SCAN", "before_relaxation": {"source": "a calculated one from the Alexandria database", "space_group": "Pmmm", "cell": {"a": 4.226, "b": 5.176, "c": 9.277}, "sites": [["La", "1a", 0, 0, 0], ["La", "1g", 0, 0.5, 0.5], ["Ni", "1d", 0.5, 0, 0.5], ["Ni", "4v", 0.5, 0.2474, 0.2559], ["Pt", "1f", 0.5, 0.5, 0], ["Pt", "2q", 0, 0, 0.3343], ["Pt", "2r", 0, 0.5, 0.1807]]}}, "notes_on_the_results": {"notes": ["Another structure of this formula, one built by analogy with a form of La₂Pd₅Pt₅, in space group Pmmm too but with its atoms arranged differently, lies 70 meV per atom below the crystal. That structure has a formation energy of −0.655 eV per atom and 16.4 Å³ per atom, and is listed with 12 atoms in its primitive cell. On its own mesh of k-points, that structure's gap is zero in r²SCAN."]}, "run_times": {"relaxation_and_ground_state": ["The learned potential PET-OMat, first guess at the structure, which DFT may not use (12 atoms): 7 s on 4 vCPUs (AMD EPYC).", "Our DFT code, r²SCAN single point, 2 runs (12 atoms): 21 s (48 k-points, spin-polarised) and 30 s (252 k-points, light settings) on 4 vCPUs (Intel Xeon).", "Our DFT code, r²SCAN single point, 24 runs (spin-polarised): from 6 s (12 atoms, 252 k-points, light settings) to 1.8 min (24 atoms, 216 k-points) on 16 vCPUs, summing to 18 min.", "Our DFT code, r²SCAN relaxation, 3 runs (spin-polarised, 5 steps): from 30 s (12 atoms, 210 k-points) to 3.3 min (24 atoms, 216 k-points) on 16 vCPUs, summing to 4.8 min.", "Our DFT code, r²SCAN single point (24 atoms, 126 k-points, spin-polarised, light settings): 2.6 min on 16 vCPUs (Intel Xeon).", "Our DFT code, r²SCAN single point with band energies (12 atoms, 432 k-points, bands at 210 k-points, spin-polarised): 59 s on 16 vCPUs (Intel Xeon).", "Our DFT code, r²SCAN single point with density of states (12 atoms, 108 k-points, 864-point k-mesh for the density of states, spin-polarised): 42 s on 16 vCPUs (AMD EPYC).", "Our DFT code, r²SCAN+SOC single point with density of states (12 atoms, 108 k-points, 864-point k-mesh for the density of states): 2.6 min on 16 vCPUs (Intel Xeon).", "Together these used 7.9 vCPU-hours."]}}